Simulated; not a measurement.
{"formula": "NaBiIn4S8", "space_group": "R3m", "property": "electric field gradients and quadrupole couplings", "method": {"name": "r²SCAN+rVV10", "program": "dft", "known_error": "In our tests on 74 crystals, 83 quadrupole couplings of various elements lay typically 10% from the measured ones, and within 25% four times in five, though small ones can be far off."}, "notes": ["The gradients are for atoms at rest. Vzz is the tensor's principal value of largest size. A coupling is the size of eQVzz/h, for the isotope's tabulated quadrupole moment Q (Stone, IAEA, INDC(NDS)-0833, 2021, and for Bi arXiv:2503.19488). A site's number counts its element's sites in the structure's order. The gradients are calculated with harder PAW data than usual, which can change the gradients at elements other than Bi by about a tenth.", "Spin–orbit coupling is left out, which can move the gradients at and beside Bi and In. In our tests it moved some heavy elements' by next to nothing, and Bi's in Bi₂Se₃ by over half.", "The remaining notes are on the crystal's structure and ground state.", "Without spin–orbit coupling, the gap in r²SCAN+rVV10 of a compound of Pb, Bi or Po can be far wider than the real one, as it is in PbTe and Bi₂Te₃."], "caution": "Some of these results are doubtful; see the notes after them.", "values": {"sites": {"Na": {"Vzz_1e21_V_per_m2": -0.42, "asymmetry": 0.0, "isotope": "23Na", "quadrupole_coupling_size_MHz": 1.06, "highest_NQR_line_MHz": 0.528}, "Bi": {"Vzz_1e21_V_per_m2": -9.91, "asymmetry": 0.0, "Vzz_axis": "along c", "isotope": "209Bi", "quadrupole_coupling_size_MHz": 101, "highest_NQR_line_MHz": 16.9}, "In1": {"Vzz_1e21_V_per_m2": 0.72, "asymmetry": 0.0, "isotope": "115In", "quadrupole_coupling_size_MHz": 13.4, "highest_NQR_line_MHz": 2.24}, "In2": {"Vzz_1e21_V_per_m2": -1.27, "asymmetry": 0.81, "isotope": "115In", "quadrupole_coupling_size_MHz": 23.8, "highest_NQR_line_MHz": 3.75}, "S1": {"Vzz_1e21_V_per_m2": -5.59, "asymmetry": 0.0, "isotope": "33S", "quadrupole_coupling_size_MHz": 9.38, "highest_NQR_line_MHz": 4.69}, "S2": {"Vzz_1e21_V_per_m2": 9.11, "asymmetry": 0.0, "isotope": "33S", "quadrupole_coupling_size_MHz": 15.3, "highest_NQR_line_MHz": 7.65}, "S3": {"Vzz_1e21_V_per_m2": 8.83, "asymmetry": 0.59, "isotope": "33S", "quadrupole_coupling_size_MHz": 14.8, "highest_NQR_line_MHz": 7.83}, "S4": {"Vzz_1e21_V_per_m2": -4.72, "asymmetry": 0.01, "isotope": "33S", "quadrupole_coupling_size_MHz": 7.92, "highest_NQR_line_MHz": 3.96}}}, "structure": {"cell": {"a": 7.79, "c": 19.385}, "sites": [["Na", "3a", 0, 0, 0], ["Bi", "3a", 0, 0, 0.3645], ["In", "3a", 0, 0, 0.7493], ["In", "9b", 0.1593, 0.8407, 0.2062], ["S", "3a", 0, 0, 0.1328], ["S", "3a", 0, 0, 0.6151], ["S", "9b", 0.1608, 0.8392, 0.4642], ["S", "9b", 0.1761, 0.8239, 0.947]], "relaxed_in": "r²SCAN+rVV10", "starting_structure": "a calculated one from the Alexandria database"}, "ground_state": {"method": "r²SCAN+rVV10", "program": "dft", "energy_above_hull_meV_per_atom": 51, "magnetic_order": "none"}, "notes_on_the_results": {"notes": ["By Löwdin's projections, Bi's p orbital along the axis of Vzz holds 0.73 electrons, and the two across it 0.70 each on average. These counts move charge from anions to cations, so they compare only between sites with like neighbours, and to about 0.03 electron. In our tests an imbalance of under 0.2 electron followed the gradient poorly.", "Where the asymmetry is near 1, Vzz's sign and axis say little."]}, "run_times": {"this_property": ["r²SCAN+rVV10 single point with electric field gradients (14 atoms, 5×5×5 k-mesh, 800 eV cutoff): 1.8 min on 4 vCPUs (Intel Xeon).", "r²SCAN+rVV10 single point (14 atoms, 5×5×5 k-mesh): 54 s on 4 vCPUs (Intel Xeon).", "Together these used 11 vCPU-minutes."]}}